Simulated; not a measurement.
{"fragment": "cyclo[C(CH3)CH2CH2CH2CH]", "formula": "C6H10", "face": "ScSi(010)", "about": "Part of a network of reactions for the thermal atomic layer deposition of ScSi on itself. The slab was cut from the crystal at rev-vdW-DF2's lattice (a = 3.975, b = 9.870, c = 3.658 Å), and is 7.6 Å thick, with its lowest 50% of atoms held and Sc and Si outermost. In rev-vdW-DF2 it had the lowest surface energy of 26 endings of 9 low-index faces that aren't polar, each in its smallest cell, at chemical potentials midway between those of the film's equilibria with its two neighbouring solids. In rev-vdW-DF2's tests of this slab with Cl, CO and an adatom, a finer k-mesh than the energies' moved an energy of adsorption by up to 0.01 eV (0.6%), a wider cell (where the site was the same) by 0.007 eV (0.3%), and more held layers by 0.02 eV (1.1%), where the percentages are of those energies' mean size. Its low work function can bring the program's warning of density in the vacuum, but 7.5 Å more vacuum moved the energies of HN(CH₃)₂, CH₃ and Br by at most 0.001 eV (0.1% of their binding).", "method": "Plane-wave PAW DFT. rev-vdW-DF2 made the structures and vibrations, from starts that learned potentials proposed, and r²SCAN+rVV10, optB88-vdW and RPBE are single points on those structures. optB88-vdW is close kin to rev-vdW-DF2, so their agreement shows little, and RPBE has no dispersion, so it binds large fragments too weakly. A star marks what is adsorbed. Each fragment is alone in its cell on a clean face, where a film that grows is crowded and rough. Energies are electronic, with no zero-point energy unless they say so. The slab is Sc32Si32, with its lowest 32 atoms held, in a cell of 1.16 nm² by 25 Å, with a dipole correction. Its k-mesh is 2×2 shifted for structures and 3×3 for energies, which are extrapolated from a Gaussian smearing of 0.2 eV. Each energy had a search for lower electronic states. rev-vdW-DF2's also tested for a magnet, and the other methods have spin only where it found one. Free molecules and solids were relaxed in rev-vdW-DF2 too, in cells and meshes of their own, and each method has one cutoff for them and the slab. Atoms count as bonded within 1.22 times the sum of their covalent radii plus 0.1 Å, and hollows of different stacking aren't told apart. Wavenumbers are with the slab held still, so by the reduced mass the stretch of a bond to one of its atoms is too low, by up to about half where that atom is much the lighter.", "search": "The learned potential PET-MAD relaxed 112 starts, which were made by docking it at random sites. It then tried 96 changes to the lowest. Another learned potential relaxed 144 more starts. DFT relaxed 5 of the proposed structures.", "known_errors": ["Against 9 binding energies of H, O and small molecules on Ru, Rh and Ir, derived from measurements, the mean absolute error was 0.33 eV (29% of the mean size) in rev-vdW-DF2, 0.49 (43%) in r²SCAN+rVV10, 0.33 (29%) in optB88-vdW and 0.29 (25%) in RPBE. In rev-vdW-DF2, all of them were too strong. RPBE's error is mostly that of NH₃ and two alkanes, which it binds too weakly or not at all. In rev-vdW-DF2, 7 differences between them of over 0.2 eV (0.61 on average) were 25% off, and 100% had the right sign. So rev-vdW-DF2 missed our pass mark (0.2 eV and 25%, with differences under 50% off and 85% right in sign). Trends between faces are barely tested. No measured case had a halogen, a precursor or a large ligand, or was on Mo or a compound.", "A random 75 early fragments were searched again, about three times as hard and from another seed. In rev-vdW-DF2 that found a state over 0.1 eV lower (3% of a mean formation energy) in 6 of them, by at most 0.8 eV. The larger ones among them had had about 50 to 65 starts on PET-MAD, where later ones have 112."], "adsorption_energy_eV": {"reaction": "cyclo[C(CH3)CH2CH2CH2CH](g) → cyclo[C(CH3)CH2CH2CH2CH]*", "rev-vdW-DF2": -0.87, "r²SCAN+rVV10": -0.92, "optB88-vdW": -0.96, "RPBE": 0.15, "range": "1.11 eV, 153% of their mean size (0.09 eV without RPBE)", "signs": "differ, but only by RPBE's"}, "formation_energy_eV": {"reaction": "6 CH4(g) → cyclo[C(CH3)CH2CH2CH2CH]* + 7 H2(g)", "rev-vdW-DF2": 4.38, "r²SCAN+rVV10": 5.02, "optB88-vdW": 4.28, "RPBE": 6.12, "range": "1.84 eV, 37% of their mean size (0.74 eV without RPBE)", "signs": "agree"}, "desorption": {"about": "Whole, by detailed balance with an ideal gas, assuming that every collision sticks with no barrier, on 15 sites a nm². It may react sooner. The adsorbate's atoms vibrate harmonically on a rigid slab, with imaginary modes and those under 50 cm⁻¹ raised to that, which understates the entropy of what is loosely bound.", "°C": [200, 300, 400], "rev-vdW-DF2_zero_point_change_on_adsorbing_eV": -0.01, "free_energy_of_adsorption_at_10_Pa_eV": {"rev-vdW-DF2": [0.39, 0.65, 0.9], "r²SCAN+rVV10": [0.34, 0.6, 0.85], "optB88-vdW": [0.3, 0.56, 0.81]}, "log10_rate_constant_per_s": {"rev-vdW-DF2": [8.1, 9.6, 10.6], "r²SCAN+rVV10": [7.6, 9.2, 10.2], "optB88-vdW": [7.2, 8.8, 10.0], "range": [0.9, 0.8, 0.6]}, "unbound_at_this_structure_or_too_weakly_bound_for_a_rate_in": ["RPBE"]}, "in_rev-vdW-DF2": {"bonded": "C to 1 Sc", "bonds_to_the_slab_Å": {"C6–Sc(s)": [2.66]}, "own_bonds_Å": {"C1–C5": 1.49, "C5–C6": 1.36, "C6–C8": 1.51, "C8–C11": 1.54, "C5–C14": 1.51, "C11–C14": 1.54}, "bader_charge_e": -0.23, "bader_charges_e": {"C1": -0.04, "C5": -0.05, "C6": -0.17, "C8": 0.04, "C11": 0.03, "C14": 0.03}, "work_function_eV": {"clean": 2.93, "with_it": 2.48}, "d_band_centre_of_the_bonded_atoms_when_clean_eV": 1.38, "largest_move_of_a_slab_atom_Å": 0.08, "wavenumbers_cm-1": "44 52 76 80 113 132 174 239 288 391 413 564 625 762 796 843 868 893 917 953 1004 1009 1034 1106 1123 1182 1203 1235 1263 1275 1306 1322 1409 1411 1413 1427 1483 1585 2772 2876 2876 2889 2893 2912 2917 2940 3001 3016", "poses_and_their_eV_above_it_on_the_structures_mesh": [["C to 1 Sc", 0.0], ["C to 1 Sc; C to 2 Sc", 0.02], ["C to 1 Sc", 0.05]], "structure_Å": "C1 0.00 0.00 2.71; H2 0.41 0.28 3.69; H3 0.78 -0.60 2.19; H4 -0.19 0.97 2.20; C5 -1.28 -0.76 2.87; C6 -1.49 -2.09 2.73; H7 -0.71 -2.81 2.45; C8 -2.84 -2.50 3.27; H9 -2.71 -3.00 4.25; H10 -3.38 -3.21 2.62; C11 -3.59 -1.15 3.41; H12 -4.19 -1.01 2.49; H13 -4.27 -1.13 4.26; C14 -2.48 -0.08 3.47; H15 -2.74 0.85 2.94; H16 -2.24 0.20 4.51; Sc(s) -1.74 -2.08 0.08"}, "run_times": ["a search for a fragment's poses with the learned potential PET-MAD (80 atoms): 539 s on 16 vCPUs (Intel Xeon).", "relaxations with a learned potential, and not DFT (80 atoms): 25 s on one shared H100.", "rev-vdW-DF2 relaxation of a slab, 6 runs (64 to 80 atoms): 66 to 346 s each on 16 vCPUs (AMD EPYC, Intel Xeon).", "rev-vdW-DF2 single point on a slab, with a search for lower electronic states, 4 runs (64 to 80 atoms): 26 to 444 s each on 16 vCPUs (AMD EPYC, Intel Xeon).", "r²SCAN+rVV10 single point on a slab, with a search for lower electronic states, 2 runs (64 to 80 atoms): 99 to 168 s each on 16 vCPUs (AMD EPYC, Intel Xeon).", "optB88-vdW single point on a slab, with a search for lower electronic states, 2 runs (64 to 80 atoms): 34 to 124 s each on 16 vCPUs (AMD EPYC).", "RPBE single point on a slab, with a search for lower electronic states, 2 runs (64 to 80 atoms): 48 to 57 s each on 16 vCPUs (Intel Xeon).", "rev-vdW-DF2 force constants of an adsorbate by finite differences in the DFT code, 3 runs (80 atoms): 338 to 782 s each on 16 vCPUs (AMD EPYC, Intel Xeon)."]}